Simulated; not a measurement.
{"series": "on several surfaces: first GaEt₃ binds at X–H and loses Et as C₂H₆; and in this step O₃ enters the grafted atom's bond to Et", "what_changes": "the surface", "about": "These values are gathered from the members' own records, and the series may have further members that aren't given here. A pair of members is compared in the methods that have both. The methods disagree on it if two put it in opposite orders, each by more than any stated margin, and it's otherwise too close to tell if one is within that margin. Signs are counted likewise. A percentage is null where the mean size is within the margin. Agreement between methods doesn't show that they're right.", "quantities": [{"quantity": "the reaction energy, in eV", "methods_and_checks": ["Plane-wave PAW DFT on slabs in the DFT code, with no zero-point terms. A learned potential proposed the structures, r²SCAN+rVV10 converged them, and any other method is a single point on those. This sort of step hasn't been checked against measurements. Where 17 of our saddles' energies from the gas were set against experiments, mostly for small molecules on silicon and metals, r²SCAN+rVV10 was off by 0.38 eV on average (70% of their mean size), and too low in 16. On the same structures the error was 0.30 eV (55%) in rev-vdW-DF2, 0.28 eV (51%) in RPBE. RPBE has no dispersion term, so can put a state that dispersion binds, as it does a large adsorbed molecule, far too high. The methods' agreement is therefore also counted without it."], "members": [{"member": "hydroxylated β-Ga₂O₃(010), with 5.8 terminal OH and 5.8 bridging OH per nm²", "note": "Its own record lists a doubt.", "r²SCAN+rVV10": -3.88, "HSE06-D3(BJ)": -3.6, "rev-vdW-DF2": -3.42, "RPBE": -2.41, "ωB97M-V": -4.04}, {"member": "α-cristobalite SiO₂(101) with 4.9 single silanols per nm²", "note": "Its own record lists a doubt. In RPBE another of its products lies lower.", "r²SCAN+rVV10": -3.45, "HSE06-D3(BJ)": -3.39, "rev-vdW-DF2": -3.11, "RPBE": -2.47, "ωB97M-V": -3.6}], "agreement": {"margin": 0.03, "all methods but RPBE": {"on_each_member's_sign": {"agree": 2, "disagree": 0}, "on_each_pair's_order": {"agree": 1, "disagree": 0}}, "all methods": {"on_each_member's_sign": {"agree": 2, "disagree": 0}, "on_each_pair's_order": {"agree": 0, "disagree": 1}}, "HSE06-D3(BJ) against r²SCAN+rVV10": {"on_each_member's_sign": {"agree": 2, "disagree": 0}, "on_each_pair's_order": {"agree": 1, "disagree": 0}, "mean_difference": 0.17, "mean_absolute_difference_as_percent_of_the_mean_size": 4.6, "mean_absolute_difference_in_changes_between_members_as_percent_of_their_mean_size": 51.2}, "rev-vdW-DF2 against r²SCAN+rVV10": {"on_each_member's_sign": {"agree": 2, "disagree": 0}, "on_each_pair's_order": {"agree": 1, "disagree": 0}, "mean_difference": 0.4, "mean_absolute_difference_as_percent_of_the_mean_size": 10.9, "mean_absolute_difference_in_changes_between_members_as_percent_of_their_mean_size": 27.9}, "ωB97M-V against r²SCAN+rVV10": {"on_each_member's_sign": {"agree": 2, "disagree": 0}, "on_each_pair's_order": {"agree": 1, "disagree": 0}, "mean_difference": -0.155, "mean_absolute_difference_as_percent_of_the_mean_size": 4.2, "mean_absolute_difference_in_changes_between_members_as_percent_of_their_mean_size": 2.3}, "RPBE against r²SCAN+rVV10": {"on_each_member's_sign": {"agree": 2, "disagree": 0}, "on_each_pair's_order": {"agree": 0, "disagree": 1}, "mean_difference": 1.22, "mean_absolute_difference_as_percent_of_the_mean_size": 33.4, "mean_absolute_difference_in_changes_between_members_as_percent_of_their_mean_size": 114.0}}}]}